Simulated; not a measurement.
{"series": "Loss of X from TiCl2X2 as a radical, in the gas", "what_changes": "the ligand X", "about": "These values are gathered from the members' own records, and the series may have further members that aren't given here. A pair of members is compared in the methods that have both. The methods disagree on it if two put it in opposite orders, each by more than any stated margin, and it's otherwise too close to tell if one is within that margin. Signs are counted likewise. A percentage is null where the mean size is within the margin. Agreement between methods doesn't show that they're right.", "quantities": [{"quantity": "the reaction's enthalpy at 298 K, in kJ/mol", "methods_and_checks": ["Single points, in Gaussian bases, on PBE0-D3(BJ) structures, with shared vibrational and spin–orbit terms. CCSD(T) is in a triple-zeta basis, with MP2's correction to quadruple zeta. A member may never have been made. The check that follows covers only the members that are marked as within it. On 30 measured transition metals' bond enthalpies (nearly all to F, Cl or methyl, and none of them to Zr or Hf), ωB97M-V is off by a mean of 18 kJ/mol (4.8%), and passes the marks that were set beforehand."], "members": [{"member": "TiCp2Cl2 (X = Cp)", "note": "ωB97M-V's reaction energy is 45 kJ/mol below CCSD(T)'s 276 (both electronic), so the main value is unsure.", "ωB97M-V": 213.8, "PBE0-D3(BJ)": 222.1, "r²SCAN-D4": 233.8, "ωB97M(2)": 266.5, "CCSD(T)": 258.6}, {"member": "TiF2Cl2 (X = F)", "note": "It's within the check.", "ωB97M-V": 517.3, "PBE0-D3(BJ)": 522.1, "r²SCAN-D4": 565.6, "ωB97M(2)": 534.2, "CCSD(T)": 533.6}, {"member": "TiCl2(NH2)2 (X = NH2, amido)", "ωB97M-V": 320.4, "PBE0-D3(BJ)": 326.0, "r²SCAN-D4": 344.3, "ωB97M(2)": 341.0, "CCSD(T)": 343.1}, {"member": "TiCl2(NMe2)2 (X = NMe2, dimethylamido)", "note": "ωB97M-V's reaction energy is 40 kJ/mol below CCSD(T)'s 342 (both electronic), so the main value is unsure.", "ωB97M-V": 290.4, "PBE0-D3(BJ)": 296.0, "r²SCAN-D4": 311.8, "ωB97M(2)": 323.9, "CCSD(T)": 330.7}, {"member": "TiCl2(OH)2 (X = OH, hydroxo)", "ωB97M-V": 409.8, "PBE0-D3(BJ)": 415.6, "r²SCAN-D4": 447.1, "ωB97M(2)": 429.7, "CCSD(T)": 430.4}, {"member": "TiCl2(OiPr)2 (X = OiPr, isopropoxo)", "note": "ωB97M-V's reaction energy is 38 kJ/mol below CCSD(T)'s 431 (both electronic), so the main value is unsure.", "ωB97M-V": 382.1, "PBE0-D3(BJ)": 386.4, "r²SCAN-D4": 410.3, "ωB97M(2)": 412.2, "CCSD(T)": 419.9}], "agreement": {"margin": 4.0, "all methods": {"on_each_member's_sign": {"agree": 6, "disagree": 0}, "on_each_pair's_order": {"agree": 15, "disagree": 0}}, "PBE0-D3(BJ) against ωB97M-V": {"on_each_member's_sign": {"agree": 6, "disagree": 0}, "on_each_pair's_order": {"agree": 15, "disagree": 0}, "mean_difference": 5.73, "mean_absolute_difference_as_percent_of_the_mean_size": 1.6, "mean_absolute_difference_in_changes_between_members_as_percent_of_their_mean_size": 1.2}, "r²SCAN-D4 against ωB97M-V": {"on_each_member's_sign": {"agree": 6, "disagree": 0}, "on_each_pair's_order": {"agree": 15, "disagree": 0}, "mean_difference": 29.9, "mean_absolute_difference_as_percent_of_the_mean_size": 8.4, "mean_absolute_difference_in_changes_between_members_as_percent_of_their_mean_size": 10.0}, "ωB97M(2) against ωB97M-V": {"on_each_member's_sign": {"agree": 6, "disagree": 0}, "on_each_pair's_order": {"agree": 15, "disagree": 0}, "mean_difference": 29.0, "mean_absolute_difference_as_percent_of_the_mean_size": 8.1, "mean_absolute_difference_in_changes_between_members_as_percent_of_their_mean_size": 11.8}, "CCSD(T) against ωB97M-V": {"on_each_member's_sign": {"agree": 6, "disagree": 0}, "on_each_pair's_order": {"agree": 15, "disagree": 0}, "mean_difference": 30.4, "mean_absolute_difference_as_percent_of_the_mean_size": 8.6, "mean_absolute_difference_in_changes_between_members_as_percent_of_their_mean_size": 11.2}}}, {"quantity": "the length of the bond that breaks, in Å", "methods_and_checks": ["Relaxed in PBE0-D3(BJ), in the DFT code. On 33 measured gas-phase bond lengths, PBE0-D3(BJ) is off by a mean of 0.009 Å (0.5%), and passes the marks that were set beforehand."], "members": [{"member": "TiF2Cl2 (X = F)", "PBE0-D3(BJ)": 1.734}, {"member": "TiCl2(NH2)2 (X = NH2, amido)", "PBE0-D3(BJ)": 1.857}, {"member": "TiCl2(NMe2)2 (X = NMe2, dimethylamido)", "PBE0-D3(BJ)": 1.851}, {"member": "TiCl2(OH)2 (X = OH, hydroxo)", "PBE0-D3(BJ)": 1.769}, {"member": "TiCl2(OiPr)2 (X = OiPr, isopropoxo)", "PBE0-D3(BJ)": 1.748}]}]}